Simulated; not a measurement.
{"film": "amorphous Ga₂O₃", "defect": "one added H", "method": "Plane-wave PAW DFT in VASP 6.6.1, with the potentials In_d, Ga_d_GW, Zn, O and H, at 450 eV, in a periodic amorphous cell of about 72 metal atoms, made self-consistent at the one k-point (¼, ¼, ¼). Each run begins with a rough one in PBEsol, which in a charged cell gives a BRMIX warning, as it starts from neutral atoms. Every run is a single point at a structure that r²SCAN relaxed in our DFT code, in a cell that a learned potential had quenched. A defect's structure is a minimum from a search about one site. It needn't be the lowest there, nor its charge the stable one. The cell has one defect for about 100 O, and a uniform background cancels any charge. Its O are matched to the perfect film's by the least movement, which also names any vacant site, and a distance from the defect is from the nearest of that site and its H. r²SCAN and LAK are meta-GGAs, and HSE06 is a screened hybrid. A quadrupole coupling, as NMR sees it, is C_Q = eQV_zz/h, where V_zz is the largest principal value in size of the electric field gradient at the nucleus, with the atoms at rest and no spin. η is that tensor's asymmetry, from 0 to 1, and near 1 the sign of C_Q means little. Q is 2.85783 for ²H, −25.58 for ¹⁷O, 772 for ¹¹⁵In, 107 for ⁷¹Ga and 122 for ⁶⁷Zn, in mb (Pyykkö, Mol. Phys. 116, 1328, 2018), the last good to 8%. The cores are frozen, so their polarisation is left out. The atoms described are any H, any hydroxyl's O, the nearest metal to any H on metal and, where electrons are trapped, the nearby metal or pair of metals whose spheres gain most s electrons in r²SCAN. Beside an H, those must also match the metals that hold the electrons in our DFT code. If that leaves no O or no metal, the most changed one is added, which is that within 4 Å whose 1s level the defect moves most, up or down. In, Ga and Zn count as bonded to O within 2.65, 2.35 and 2.5 Å, and to H within 2.45, 2.2 and 2.25, and H to O within 1.3.", "film's_making": "The film is modelled by 8 cubic, periodic and stoichiometric cells of 180 atoms, with no surface and no hydrogen of their own. A learned potential cooled each from a melt, at 10 K/ps from 1,900 to 700 K, at no pressure. r²SCAN relaxed the cells to zero pressure, though a cube keeps a shear stress of about 1 GPa, and aged them: it put a vacancy (neutral, and +2) or a proton at each O, or a hydride beside each metal atom, relaxed, undid that and relaxed again, and kept any form that was over 0.04 eV lower with no O–O or metal–metal bond. A wider search can still find lower ones. A sputtered or ALD film isn't made so, and its structure may differ.", "known_errors": "Against PySCF's r²SCAN with all electrons in 11 small molecules, the gradients at In, Ga and Zn were on average 10 to 12% too small with the usual potentials, and 2 to 4% with semicore ones, which free the next s and p shells. With either they were about 4% too small at O, and 3% too large at H. In four cells of amorphous InGaZnO₄, semicore potentials raised In's by 10%, Ga's by 9% and Zn's by 4%. No value here is corrected for that. In five defects' cells with the usual potentials, a cutoff of 600 eV or four k-points moved an element's in r²SCAN by under 1% on average. No larger cell was tried, and no second code has repeated a film.", "lab_check": "Against seven measured couplings of Zn, Ga and O in crystalline oxides and hydroxides, r²SCAN's median miss was 20%, which misses our bar of 15%, LAK's 20% and HSE06's 18%. r²SCAN's were 20 to 26% too small at three Ga, 43% at the one Zn, and up to 17% too large at three O. With semicore potentials, which we tried afterwards, its median miss was 18%. We found none at In or H, or in a film.", "series": "Quadrupole couplings: added H atoms in amorphous Ga₂O₃", "cell": {"name": "cell 6, site 126", "atoms_with_no_defect": "Ga72 O108", "side_Å": 12.91, "film's_density_g/cm³": 5.26}, "charge": "+1", "hydrogen_is": "a hydroxyl", "atoms_within_4_Å_of_the_defect_or_described_below,_by_their_numbers_in_this_cell,_xyz_in_Å": "H 180: 0.00 0.00 0.00; O 164: 0.94 0.02 0.25; O 79: -1.98 0.13 -0.90; Ga 43: 1.77 1.66 -0.15; Ga 45: 1.51 -1.26 1.58; O 143: 0.66 2.67 0.96; O 118: 1.32 -2.61 0.05; O 72: -0.60 -2.02 -2.05; Ga 22: 1.25 -2.15 -1.69; O 122: 0.99 0.17 2.88; Ga 64: 0.10 1.78 2.49; O 144: 1.38 2.04 -1.87; O 163: 2.14 -0.58 -2.22; O 145: -1.69 1.53 2.18; Ga 47: -1.73 -0.55 -2.67; Ga 20: -3.14 -0.79 0.27; O 149: -2.41 -1.07 1.92; O 126: 0.42 -2.57 2.28; Ga 8: -2.42 1.93 -1.66; O 177: -0.41 0.17 -3.80; Ga 52: 0.07 -3.82 0.77; O 90: 3.47 1.81 0.51; Ga 57: 1.42 0.23 -3.73", "nuclei": [{"nucleus": "²H of atom 180", "is": "a hydroxyl's H", "neighbours_(and_how_many_O_each_metal_has)": "nearest O at 0.976 and 2.17 Å; its O has Ga at 1.88 Å (4 O), Ga at 1.94 Å (5 O)", "C_Q_MHz": {"r²SCAN": 0.263, "LAK": 0.263, "HSE06": 0.264}, "η": {"r²SCAN": 0.09, "LAK": 0.09, "HSE06": 0.09}}, {"nucleus": "¹⁷O of atom 164", "is": "a hydroxyl's O", "neighbours_(and_how_many_O_each_metal_has)": "Ga at 1.88 Å (4 O), Ga at 1.94 Å (5 O); H at 0.976 Å", "from_the_defect_Å": 0.98, "in_the_perfect_film": "Ga at 1.79 Å (4 O), Ga at 1.82 Å (5 O)", "moved_from_there_Å": 0.34, "in_the_perfect_film_in_r²SCAN": {"C_Q_MHz": -4.63, "η": 0.98}, "C_Q_MHz": {"r²SCAN": 8.0, "LAK": 7.88, "HSE06": 8.08}, "η": {"r²SCAN": 0.79, "LAK": 0.87, "HSE06": 0.77}}, {"nucleus": "⁷¹Ga of atom 45", "is": "the most changed metal within 4 Å", "neighbours": "O at 1.84, 1.89, 1.94, 2.00 and 2.05 Å; nearest metal Ga at 3.04 Å", "from_the_defect_Å": 2.52, "in_the_perfect_film": "O at 1.82, 1.86, 1.92, 2.02 and 2.15 Å; nearest metal Ga at 3.06 Å", "moved_from_there_Å": 0.07, "in_the_perfect_film_in_r²SCAN": {"C_Q_MHz": -21.5, "η": 0.68}, "C_Q_MHz": {"r²SCAN": -11.8, "LAK": -12.0, "HSE06": -12.4}, "η": {"r²SCAN": 0.8, "LAK": 0.78, "HSE06": 0.78}}], "other_atoms_within_4_Å": {"columns": "the atom (and its neighbours), its distance from the defect in Å, C_Q in MHz in the perfect film in r²SCAN, the same here in r²SCAN, LAK and HSE06, and η here in r²SCAN", "rows": ["O 79 (Ga3) 2.17 5.96 -4.70 -4.51 -4.81 0.91", "Ga 43 (4 O) 2.43 -19.8 -16.8 -16.9 -17.7 0.95", "O 143 (Ga3) 2.91 5.95 5.84 5.38 6.09 0.24", "O 118 (Ga3) 2.92 3.57 4.33 4.04 4.51 0.38", "O 72 (Ga3) 2.94 5.61 5.63 5.22 5.86 0.16", "Ga 22 (4 O) 3.01 -18.9 -16.7 -16.7 -17.0 0.43", "O 122 (Ga3) 3.05 5.92 5.92 5.52 6.13 0.42", "Ga 64 (4 O) 3.06 -11.7 -15.0 -15.0 -15.6 0.28", "O 144 (Ga3) 3.10 4.46 4.36 4.10 4.51 0.56", "O 163 (Ga3) 3.14 6.76 6.06 5.78 6.17 0.13", "O 145 (Ga3) 3.15 4.91 4.71 4.31 4.93 0.82", "Ga 47 (5 O) 3.23 9.1 -7.7 -8.0 -8.0 0.85", "Ga 20 (4 O) 3.25 13.4 11.1 11.0 11.4 0.15", "O 149 (Ga3) 3.26 5.43 5.16 4.79 5.36 0.57", "O 126 (Ga3) 3.46 5.09 4.97 4.58 5.18 0.28", "Ga 8 (4 O) 3.51 33.8 35.9 35.8 36.8 0.53", "O 177 (Ga3) 3.82 6.40 6.38 6.00 6.56 0.56", "Ga 52 (5 O) 3.89 -11.8 8.8 9.0 9.1 0.92", "O 90 (Ga3) 3.95 7.15 7.07 6.66 7.25 0.56", "Ga 57 (4 O) 4.00 16.9 17.6 17.8 18.1 0.41"]}, "run_times": ["r²SCAN ground state, with core levels and field gradients, in VASP, 2 runs (180 to 181 atoms): 647 to 773 s each on 16 vCPUs (AMD EPYC, Intel Xeon).", "LAK ground state, with core levels and field gradients, in VASP (181 atoms): 849 s on 16 vCPUs (AMD EPYC).", "HSE06 ground state, with core levels and field gradients, in VASP (181 atoms): 4,750 s on 16 vCPUs (Intel Xeon)."]}